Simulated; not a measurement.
{"film": "amorphous In–Ga–Zn oxide (In:Ga:Zn = 3:1:1)", "defect": "an oxygen vacancy", "method": "Plane-wave PAW DFT in VASP 6.6.1, with the potentials In_d, Ga_d_GW, Zn, O and H, at 450 eV, in a periodic amorphous cell of about 72 metal atoms, made self-consistent at the one k-point (¼, ¼, ¼). Each run begins with a rough one in PBEsol, which in a charged cell gives a BRMIX warning, as it starts from neutral atoms. Every run is a single point at a structure that r²SCAN relaxed in our DFT code, in a cell that a learned potential had quenched. A defect's structure is a minimum from a search about one site. It needn't be the lowest there, nor its charge the stable one. The cell has one defect for about 100 O, and a uniform background cancels any charge. Its O are matched to the perfect film's by the least movement, which also names any vacant site, and a distance from the defect is from the nearest of that site and its H. r²SCAN and LAK are meta-GGAs, and HSE06 is a screened hybrid. A shift is a core electron's binding energy, as XPS sees it, less its element's mean in the perfect cell. An initial-state shift has no hole, and is that of the depth of r²SCAN's 1s level, for the metals too. A shift with the hole comes from the cost in total energy of taking an electron from one atom's O 1s, In 3d, Ga 2p or Zn 2p shell and out of the cell, while the valence electrons relax, without spin, and the atoms and the other core electrons are held. That cost less the 1s level's depth is set against its mean over eight O, or two atoms of that metal, drawn at random from the perfect cell, and the difference is added to the initial-state shift. A defect's cell is aligned with the perfect one on the levels of the half of the atoms that lie furthest from the defect. The atoms described are any hydroxyl's O, the nearest metal to any H on metal and, where electrons are trapped, the nearby metal or pair of metals whose spheres gain most s electrons in r²SCAN. Beside an H, those must also match the metals that hold the electrons in our DFT code. If that leaves no O or no metal, the most changed one is added, which is that within 4 Å whose 1s level the defect moves most, up or down. In, Ga and Zn count as bonded to O within 2.65, 2.35 and 2.5 Å, and to H within 2.45, 2.2 and 2.25, and H to O within 1.3.", "film's_making": "The film is modelled by 8 cubic, periodic and stoichiometric cells of 168 atoms, with no surface and no hydrogen of their own. A learned potential cooled each from a melt, at 10 K/ps from 1,900 to 700 K, at no pressure. r²SCAN relaxed the cells to zero pressure, though a cube keeps a shear stress of about 1 GPa, and aged them: it put a vacancy (neutral, and +2) or a proton at each O, or a hydride beside each metal atom, relaxed, undid that and relaxed again, and kept any form that was over 0.04 eV lower with no O–O or metal–metal bond. A wider search can still find lower ones. A sputtered or ALD film isn't made so, and its structure may differ.", "known_errors": "An initial-state shift can have the wrong sign beside a defect: in our first 450 or so defects, r²SCAN's hole added 0.4 to 1.0 eV at a hydroxyl, and took 0.3 to 1.0 eV from a metal with trapped electrons, 0.2 ± 0.1 from a hydride's metal and 0.1 ± 0.2 from an O beside a vacancy. Beside a charged defect that was alone, with no free carriers, the shifts would be roughly 0.2 eV higher for each positive charge and lower for each negative one, which can be 100% of them, and that isn't added. The few drawn atoms leave the zero of the shifts with a hole unsure by about 0.04 eV, or 8% of a shift of 0.5 eV. In five defects' cells, a cutoff of 600 eV or four k-points moved r²SCAN's shifts by at most 0.01 eV, or 2% of their mean size. Between gases, such shifts were within about 5% of those of PySCF with all electrons, though each metal had only two or three gases. No larger cell was tried, and no second code has repeated a film.", "lab_check": "Against hydroxyls' measured O 1s shifts in eight crystalline hydroxides and oxyhydroxides, r²SCAN's were 14% (0.16 eV) off on average, mostly too small, which passes our bar of 25%. LAK's and HSE06's were 12% off. In amorphous InGaZnO₄, ZnGa₂O₄ and ZnAl₂O₄, seven separations of O 1s from a metal's line, less the same in that metal's own oxide, were 92% (0.23 eV) off in r²SCAN, which misses that bar, though the sources themselves scatter by 0.1 to 0.3 eV. The shifts of metal–metal bonds in GaSe and InSe had the right sign and were 33% too small, but are too few for a test. No shift at a vacancy or a hydride was checked.", "series": "XPS shifts: oxygen vacancies in amorphous In–Ga–Zn oxide (In:Ga:Zn = 3:1:1)", "cell": {"name": "cell 1, site 124", "atoms_with_no_defect": "In42 Ga14 Zn14 O98", "side_Å": 13.01, "film's_density_g/cm³": 6.27}, "charge": "0", "metals_about_the_vacant_site_in_the_perfect_film": "In3", "atoms_within_4_Å_of_the_defect_or_described_below,_by_their_numbers_in_this_cell,_xyz_in_Å": "the vacant site: 0.00 0.00 0.00; In 25: 1.16 -0.09 -1.29; In 21: -1.60 0.28 -1.08; O 105: 1.18 1.35 1.65; In 7: 1.58 -0.60 2.01; O 78: 2.67 -0.93 0.18; O 70: -0.11 -2.79 -0.85; O 76: -2.82 -1.42 -0.34; Zn 59: -1.64 -2.81 0.27; O 162: 2.64 1.55 -1.16; O 146: -1.45 -1.19 -2.69; O 141: -1.54 2.20 1.92; O 106: 1.57 -1.68 -2.68; In 24: 2.29 2.74 0.61; O 121: 1.22 0.93 -3.32; O 158: -1.87 1.74 -2.67; Ga 45: -0.11 -2.57 -2.75; O 156: 0.19 -0.74 3.68; O 113: -3.47 1.41 -0.41; In 22: -3.21 1.03 1.89; In 31: 0.21 2.54 3.08", "atoms": [{"line": "O 1s of atom 121", "is": "the most changed O within 4 Å", "neighbours_(and_how_many_O_each_metal_has)": "In at 2.12 Å (6 O), In at 2.14 Å (6 O), In at 2.18 Å (5 O), In at 2.28 Å (4 O)", "from_the_defect_Å": 3.66, "in_the_perfect_film": "In at 2.14 Å (6 O), In at 2.18 Å (5 O), In at 2.18 Å (6 O), In at 2.21 Å (5 O)", "moved_from_there_Å": 0.1, "initial-state_shift_in_r²SCAN_eV": -0.25, "of_which_the_change_from_the_perfect_film_eV": -0.25, "shift_with_the_hole_eV": {"r²SCAN": -0.42, "LAK": -0.45, "HSE06": -0.42}}, {"line": "In 3d of atom 21", "is": "a metal with a share of the trapped electrons", "neighbours": "O at 2.17, 2.19, 2.22 and 2.28 Å; nearest metal In at 2.80 Å", "from_the_defect_Å": 1.95, "in_the_perfect_film": "O at 2.06, 2.14, 2.15, 2.15 and 2.19 Å; nearest metal Zn at 2.98 Å", "moved_from_there_Å": 0.19, "s_electrons_gained_in_r²SCAN": 0.11, "initial-state_shift_in_r²SCAN_eV": 0.3, "of_which_the_change_from_the_perfect_film_eV": 0.21, "shift_with_the_hole_eV": {"r²SCAN": -0.31, "LAK": -0.34, "HSE06": -0.32}}, {"line": "In 3d of atom 25", "is": "a metal with a share of the trapped electrons", "neighbours": "O at 2.15, 2.21, 2.27 and 2.28 Å; nearest metal In at 2.80 Å", "from_the_defect_Å": 1.74, "in_the_perfect_film": "O at 2.06, 2.07, 2.18, 2.18 and 2.18 Å; nearest metal In at 3.11 Å", "moved_from_there_Å": 0.35, "s_electrons_gained_in_r²SCAN": 0.1, "initial-state_shift_in_r²SCAN_eV": 0.39, "of_which_the_change_from_the_perfect_film_eV": 0.28, "shift_with_the_hole_eV": {"r²SCAN": -0.24, "LAK": -0.25, "HSE06": -0.27}}], "other_atoms_within_4_Å": {"columns": "the atom (and its neighbours), its distance from the defect in Å, its initial-state shift in r²SCAN, and the change in that from the perfect film, in eV", "rows": ["O 105 (In3) 2.44 -0.08 0.19", "In 7 (5 O, was 6 O) 2.63 0.42 0.12", "O 78 (In4) 2.83 0.37 0.19", "O 70 (InGaZn) 2.92 -0.79 0.00", "O 76 (InZn3) 3.18 -0.19 -0.14", "Zn 59 (4 O) 3.26 -0.21 -0.04", "O 162 (In4) 3.27 0.24 -0.01", "O 146 (InGaZn2) 3.28 -0.44 -0.22", "O 141 (In2Zn) 3.30 -0.26 0.04", "O 106 (In2GaZn) 3.53 -0.26 -0.21", "In 24 (5 O) 3.62 0.07 -0.10", "O 158 (In3) 3.70 -0.33 -0.21", "Ga 45 (5 O) 3.76 -0.35 -0.10", "O 156 (In4) 3.76 0.18 0.09", "O 113 (In4) 3.77 0.35 -0.14", "In 22 (5 O, was 6 O) 3.87 0.19 0.03", "In 31 (5 O) 3.99 -0.07 0.11"]}, "initial-state_shifts_in_r²SCAN_of_the_cell's_97_O": {"mean_change_from_the_perfect_film_of_the_12_within_4_Å_eV": -0.06, "greatest_eV": {"here": 1.03, "at_the_same_sites_in_the_perfect_film": 0.86}, "number_over_+0.8_eV": {"here": 3, "at_the_same_sites_in_the_perfect_film": 3}}, "mean_seconds_for_one_hole_on_16_vCPUs,_with_the_last_two_starting_from_r²SCAN's_orbitals": {"the start in PBEsol": 267, "r²SCAN": 431, "LAK": 481, "HSE06": 2627}, "run_times": ["r²SCAN ground state, with core levels and field gradients, in VASP, 2 runs (167 to 168 atoms): 529 to 586 s each on 16 vCPUs (AMD EPYC, Intel Xeon).", "single points with a core hole in r²SCAN, then LAK, then HSE06, in VASP, 3 runs (167 atoms): 3,596 to 4,155 s each on 16 vCPUs (AMD EPYC, Intel Xeon).", "LAK ground state, with core levels and field gradients, in VASP (167 atoms): 870 s on 16 vCPUs (Intel Xeon).", "HSE06 ground state, with core levels and field gradients, in VASP (167 atoms): 4,319 s on 16 vCPUs (AMD EPYC)."]}